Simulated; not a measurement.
{"formula": "EuTl3", "space_group": "P6_3/mmc", "property": "altermagnetism and spin splitting", "method": {"name": "r²SCAN", "program": "dft", "known_error": "Its classing of a given order agreed with a second analysis for all 137 antiferromagnets in our tests, so it is as sure as the calculated order and structure."}, "notes": ["These values belong to the calculated collinear order, which may well not be the real one, and another order would have others.", "The values leave out spin–orbit coupling.", "The remaining notes are on the crystal's structure and ground state.", "A real form can lie above another if it is made at high pressure or temperature. DFT can also misrank two forms, as r²SCAN puts rutile above anatase, and hcp Co above bcc.", "r²SCAN puts Eu's filled 4f levels too high, which narrows the gap of a compound of divalent Eu or closes it, and its volume can be 5% too small.", "r²SCAN can choose the wrong magnetic order in a metal."], "caution": "The crystal's structure or ground state is in some doubt; see the notes after the results.", "values": {"is_altermagnet": false, "largest_spin_moment_within_a_sphere_μB": 6.91}, "structure": {"cell": {"a": 7.062, "c": 5.314}, "sites": [["Eu", "2c", "1/3", "2/3", 0.25], ["Tl", "6h", 0.838, 0.676, 0.25]], "relaxed_in": "r²SCAN", "starting_structure": "a calculated one from the Materials Project"}, "ground_state": {"method": "r²SCAN", "program": "dft", "energy_above_hull_meV_per_atom": 8, "magnetic_order": "antiferromagnetic"}, "notes_on_the_results": {"notes": ["In the calculated order, spins are opposed in 2/3 of the Eu–Eu pairs at 4.87 Å and in none at 5.31 Å. The real crystal's pattern can be another.", "It isn't an altermagnet, since a translation takes one spin's atoms to the other's, which makes the two spins' bands the same at every k-point. None of the orders that were searched is one.", "The remaining notes are on the crystal's structure and ground state.", "The crystal lies 8 meV per atom above another structure of this formula, one from the Materials Project in space group Pm-3m.", "In its magnetic order, a distortion strains the crystal by up to 0.2% and shifts atoms by up to 0.01 Å, which is averaged out in the structure that is given."]}}